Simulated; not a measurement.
{"step": "hfac* + HCOOH* → Hhfac* + HCOO*", "abbreviations": {"Hhfac": "hexafluoroacetylacetone (enol), C5H2O2F6", "hfac": "hexafluoroacetylacetonate, C5HO2F6"}, "face": "Rh(111)", "about": "Part of a network of reactions for the thermal atomic layer deposition of Rh on itself. The slab was cut from the crystal at rev-vdW-DF2's lattice (a = 3.811 Å), and is 6.6 Å thick, with its lowest 50% of atoms held. In rev-vdW-DF2's tests of this slab with Cl, CO and an adatom, a finer k-mesh than the energies' moved an energy of adsorption by up to 0.01 eV (0.6%), a wider cell (where the site was the same) by 0.04 eV (2.1%), and more held layers by 0.06 eV (3.0%), where the percentages are of those energies' mean size. The clean slab has no moment in rev-vdW-DF2, but r²SCAN+rVV10 has a magnetic state that is 3 meV an atom lower, which isn't used.", "method": "Plane-wave PAW DFT in our DFT code. rev-vdW-DF2 made the structures and vibrations, from starts that learned potentials proposed, and r²SCAN+rVV10, optB88-vdW and RPBE are single points on those structures. optB88-vdW is close kin to rev-vdW-DF2, so their agreement shows little, and RPBE has no dispersion, so it binds large fragments too weakly. A star marks what is adsorbed. Each fragment is alone in its cell on a clean face, where a film that grows is crowded and rough. Energies are electronic, with no zero-point energy unless they say so. The slab is Rh100, with its lowest 50 atoms held, in a cell of 1.57 nm² by 25 Å, with a dipole correction. Its k-mesh is 2×2 shifted for structures and 3×3 for energies, which are extrapolated from a Gaussian smearing of 0.2 eV. Each energy had a search for lower electronic states. rev-vdW-DF2's also tested for a magnet, and the other methods have spin only where it found one. Wavenumbers are with the slab held still, so by the reduced mass the stretch of a bond to one of its atoms is too low, by up to about half where that atom is much the lighter. Reactants and products are each at their lowest found, and apart, from runs that aren't among those timed here. Atoms count as bonded within 1.22 times the sum of their covalent radii plus 0.1 Å, and hollows of different stacking aren't told apart.", "search": "The learned potential PET-MAD began 18 scans and 40 guesses with the bonds half made, and refined the lowest, which it also tried at 24 other places. Another learned potential climbed from 32 copies of the lowest tops. DFT tried 3 of the lowest paths, and a lower one may exist. Moves between sites and conformers are taken to be faster than the step. One calculator jumped between all these structures, which is the likely cause of any warning on its trajectory's energy.", "known_errors": ["Against 15 barriers of small molecules on Ru, Rh, Ir and NiAl, derived from measurements (three are those of functionals that match molecular beams, one of them RPBE), the mean absolute error was 0.41 eV (46% of the mean size) in rev-vdW-DF2, 0.50 (55%) in r²SCAN+rVV10, 0.35 (39%) in optB88-vdW and 0.16 (18%) in RPBE. On average rev-vdW-DF2 put the 7 from the gas 0.56 eV (77%) too low, the 5 splittings on the surface 0.29 eV (31%) too low and the 3 recombinations 0.28 eV (22%) too high. In rev-vdW-DF2, 29 differences between them of over 0.2 eV (0.87 on average) were 58% off, and 86% had the right sign. So rev-vdW-DF2 missed our pass mark (0.2 eV and 25%, with differences under 50% off and 85% right in sign). RPBE met it. Trends between faces are barely tested. No measured case had a halogen, a precursor or a large ligand, or was on Mo or a silicide.", "A random 162 steps were searched again on PET-MAD alone, about three times as hard and from another seed. In rev-vdW-DF2 its top was over 0.1 eV lower (about 14% of a typical barrier) in 24, and that much higher in 11. Only 10 of the lower ones were converged saddles that lead to the products, and those were at most 0.5 eV lower.", "As a test of the program alone, VASP made r²SCAN+rVV10 single points on the same structures for 1099 steps of smaller fragments without spin. Its barriers differed from our DFT code's by a mean 0.004 eV (0.6% of their mean size), and by at most 0.03."], "outcome": "The top is a saddle that was converged on DFT's forces, with a negative curvature along its mode. DFT relaxations from its two sides gave the structures before and after it. Those could stop at 0.05 eV/Å, so either may be a shelf and no true minimum.", "top_above_the_reactants_eV": {"rev-vdW-DF2": -0.04, "r²SCAN+rVV10": -0.08, "optB88-vdW": -0.06, "RPBE": 0.15, "range": "0.23 eV, of values near zero (0.04 eV without RPBE)"}, "reaction_energy_eV": {"rev-vdW-DF2": -0.55, "r²SCAN+rVV10": -0.65, "optB88-vdW": -0.56, "RPBE": -0.41, "range": "0.24 eV, 44% of their mean size (0.10 eV without RPBE)", "signs": "agree"}, "rates": {"about": "By transition-state theory, at kT/h over the highest in free energy of the top and the two sides, with no tunnelling, diffusion or count of equivalent paths. Where two fragments meet, a constant is per site, and is to be multiplied by both coverages. The adsorbate's atoms vibrate harmonically on a rigid slab, with imaginary modes and those under 50 cm⁻¹ raised to that, which understates the entropy of what is loosely bound.", "°C": [200, 300, 400], "forward": {"rev-vdW-DF2_zero_point_change_to_the_top_eV": -0.08, "rev-vdW-DF2_prefactor_over_the_top_at_300_°C_per_s": "9.0e+11", "log10_rate_constant_per_s": {"rev-vdW-DF2": [13.0, 13.0, 12.9], "r²SCAN+rVV10": [13.0, 13.1, 13.1], "optB88-vdW": [13.0, 13.1, 13.0], "RPBE": [11.2, 11.3, 11.4], "range": [1.8, 1.8, 1.7], "range_without_RPBE": [0.0, 0.1, 0.2]}}, "backward": {"rev-vdW-DF2_zero_point_change_to_the_top_eV": -0.12, "rev-vdW-DF2_prefactor_over_the_top_at_300_°C_per_s": "7.4e+12", "log10_rate_constant_per_s": {"rev-vdW-DF2": [8.4, 9.5, 10.0], "r²SCAN+rVV10": [7.4, 8.7, 9.6], "optB88-vdW": [8.4, 9.5, 10.2], "RPBE": [8.1, 9.0, 9.6], "range": [1.0, 0.8, 0.6], "range_without_RPBE": [1.0, 0.8, 0.6]}}}, "in_rev-vdW-DF2": {"apart": {"hfac*": "O to 1 Rh; C to 1 Rh (×3); O to 2 Rh", "HCOOH*": "O to 1 Rh", "HCOO*": "O to 1 Rh (×2)", "Hhfac*": "O to 1 Rh; C to 1 Rh (×3)"}, "along_the_path": {"before": {"eV_against_the_top_on_the_structures_mesh": -0.16, "parting_O18–H19_Å": 1.03, "forming_O1–H19_Å": 1.54, "bonded": "O to 1 Rh (×2); C to 1 Rh (×3); O to 2 Rh"}, "top": {"eV_against_the_top_on_the_structures_mesh": 0.0, "parting_O18–H19_Å": 1.27, "forming_O1–H19_Å": 1.16, "bonded": "O to 1 Rh (×2); C to 1 Rh (×3); O to 2 Rh"}, "after": {"eV_against_the_top_on_the_structures_mesh": -0.35, "parting_O18–H19_Å": 1.91, "forming_O1–H19_Å": 0.99, "bonded": "O to 1 Rh (×3); C to 1 Rh (×3); O to 2 Rh"}}, "at_the_top": {"bonds_to_the_slab_Å": {"O1–Rh(s)": [2.12], "C2–Rh(s)": [2.17], "C3–Rh(s)": [2.15], "C5–Rh(s)": [2.08], "O6–Rh(s)": [2.14, 2.21], "O15–Rh(s)": [2.11]}, "own_bonds_Å": {"O1–C2": 1.38, "C2–C3": 1.43, "C3–C5": 1.5, "C5–O6": 1.4, "C5–C7": 1.54, "C7–F8": 1.35, "C7–F9": 1.36, "C7–F10": 1.36, "C2–C11": 1.52, "C11–F12": 1.36, "C11–F13": 1.35, "C11–F14": 1.36, "O15–C16": 1.26, "C16–O18": 1.27, "O1–H19": 1.16}, "bader_charge_e": -1.23, "bader_charges_e": {"O1": -1.06, "C2": 0.5, "C3": -0.07, "C5": 0.46, "O6": -0.91, "C7": 1.74, "F8": -0.64, "F9": -0.64, "F10": -0.61, "C11": 1.75, "F12": -0.63, "F13": -0.64, "F14": -0.61, "O15": -1.1, "C16": 1.58, "O18": -1.17}, "work_function_eV": {"clean": 5.42, "with_it": 5.43}, "d_band_centre_of_the_bonded_atoms_when_clean_eV": -1.77, "largest_move_of_a_slab_atom_Å": 0.26, "wavenumbers_cm-1": "464i 40 55 57 61 67 74 81 106 125 137 161 193 210 231 238 239 286 301 340 377 383 437 450 460 485 508 536 544 583 628 663 690 700 732 771 820 882 970 986 1009 1049 1062 1072 1106 1112 1119 1185 1204 1256 1305 1339 1383 1485 1621 2931 3026", "structure_Å": "O1 0.00 0.00 2.08; C2 0.59 -1.24 2.22; C3 2.01 -1.37 2.15; H4 2.44 -2.25 2.64; C5 2.99 -0.25 1.95; O6 4.27 -0.76 1.73; C7 3.05 0.80 3.07; F8 1.93 1.55 3.18; F9 4.09 1.66 2.90; F10 3.25 0.18 4.27; C11 -0.18 -2.16 3.16; F12 -1.49 -2.24 2.83; F13 0.33 -3.41 3.19; F14 -0.12 -1.67 4.43; O15 -1.81 2.85 2.18; C16 -2.21 1.96 2.99; H17 -2.65 2.35 3.93; O18 -2.18 0.70 2.84; H19 -1.08 0.22 2.44; Rh(s) -0.16 0.36 0.00; Rh(s) 1.17 -1.96 0.26; Rh(s) 2.53 0.41 0.03; Rh(s) 3.94 -2.01 0.02; Rh(s) 5.22 0.33 0.07; Rh(s) -1.53 2.70 0.10"}}, "notes": ["Whatever has over nine atoms other than H is in a wider cell than the rest. Each energy is taken against its own cell's clean slab.", "In rev-vdW-DF2, r²SCAN+rVV10, optB88-vdW the top lies below the reactants or the products, so the barrier is only the rise to the higher of those."], "notes_on_the_results": {"doubts": ["The minimum just before the top, with the reactants side by side, lies 0.20 eV below them apart, so the barrier from there is that much higher."]}, "run_times": ["a search for a fragment's poses with the learned potential PET-MAD (114 atoms): 926 s on 16 vCPUs (AMD EPYC).", "a search for a step's saddles with the learned potential PET-MAD (119 atoms): 2,040 s on 16 vCPUs (Intel Xeon).", "rev-vdW-DF2 search for a saddle and its ends in our DFT code, with the learned potential PET-MAD choosing the steps (119 atoms): 2,912 s on 16 vCPUs (Intel Xeon).", "rev-vdW-DF2 relaxation of a slab in our DFT code (100 atoms): 59 s on 16 vCPUs (AMD EPYC).", "rev-vdW-DF2 single point on a slab in our DFT code, with a search for lower electronic states, 3 runs (100 to 119 atoms): 37 to 933 s each on 16 vCPUs (AMD EPYC).", "r²SCAN+rVV10 single point on a slab in our DFT code, with a search for lower electronic states, 2 runs (100 to 119 atoms): 352 to 491 s each on 16 vCPUs (AMD EPYC).", "optB88-vdW single point on a slab in our DFT code, with a search for lower electronic states, 2 runs (100 to 119 atoms): 75 to 538 s each on 16 vCPUs (AMD EPYC, Intel Xeon).", "RPBE single point on a slab in our DFT code, with a search for lower electronic states, 2 runs (100 to 119 atoms): 57 to 274 s each on 16 vCPUs (AMD EPYC, Intel Xeon).", "searches for saddles and their ends with a learned potential, and not DFT (119 atoms): 59 s on one shared H100.", "rev-vdW-DF2 force constants of an adsorbate by finite differences in our DFT code, 4 runs (119 atoms): 1,079 to 4,317 s each on 16 vCPUs (AMD EPYC, Intel Xeon)."]}